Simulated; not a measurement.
{"formula": "Na2PaTe3", "space_group": "C2/m", "property": "refractive index and optical absorption", "method": {"name": "r²SCAN+rVV10 by independent particles, moved to HSE06's gap, without excitons, local fields, phonons or spin–orbit coupling", "program": "dft", "known_error": "We have no test on magnets, and in our tests on 54 other crystals with direct gaps over 1.2 eV, it missed the refractive index measured below the gap by 3% on average."}, "notes": ["Spin–orbit coupling, which is left out, splits a partly filled f shell, and may change the gap and this spectrum markedly.", "The onsets share the error of HSE06's gap. We have no test on such magnets, and in our tests on four magnetic dioxides of actinides HSE06 missed the measured gap by 0.3 eV on average.", "Coordinates of k are in the reciprocal axes of the conventional cell.", "The remaining notes are on the crystal's structure and ground state.", "Few compounds of Pa have been made, so a missing competing phase is likelier than usual.", "A partly filled 5f shell has several states in r²SCAN, and a calculation can end in one that is up to 0.1 eV per atom above the lowest, with another gap and another ranking of the magnetic orders.", "Spin–orbit coupling, which is left out, splits the 5f bands of protactinium, and may change the band gap markedly.", "With moments on an open 5f shell, the gap in r²SCAN+rVV10 was typically one to two thirds of HSE06's in our tests, both without spin–orbit coupling, which may narrow them.", "r²SCAN+rVV10 can choose the wrong magnetic order, or give one to a crystal that really has none."], "caution": "Some of these results are doubtful; see the notes after them.", "values": {"refractive_index_at_long_wavelengths": 2.4, "electronic_permittivity": 5.76, "refractive_index_at_589_nm": 2.56, "refractive_index_at_589_nm_by_polarisation": {"perpendicular to the ab plane": 2.47, "along b": 2.61, "along a": 2.61}, "birefringence_at_long_wavelengths": 0.11, "birefringence_at_589_nm": 0.147, "abbe_number": null, "onset_of_direct_absorption_at_1_per_μm_eV": 2.36, "onset_above_band_gap_eV": 0.04, "onset_of_direct_absorption_at_10_per_μm_eV": 3.63, "direct_absorption_at_589_nm_per_μm": 0, "efficiency_of_an_ideal_solar_cell_0.5_μm_thick_by_direct_absorption_percent": 9.2}, "structure": {"cell": {"a": 7.799, "b": 13.498, "c": 7.801, "beta": 109.5}, "sites": [["Na", "2a", 0, 0, 0], ["Na", "2d", 0, 0.5, 0.5], ["Na", "4g", 0, 0.3382, 0], ["Pa", "4h", 0, 0.1674, 0.5], ["Te", "4i", 0.2327, 0, 0.7392], ["Te", "8j", 0.2461, 0.1736, 0.261]], "relaxed_in": "r²SCAN+rVV10", "starting_structure": "a calculated one from the Alexandria database"}, "ground_state": {"method": "r²SCAN+rVV10", "program": "dft", "energy_above_hull_meV_per_atom": 0, "magnetic_order": "antiferromagnetic"}, "notes_on_the_results": {"notes": ["Every transition is moved up by 1.44 eV, which makes the least direct gap 2.33 eV, as in HSE06. That is also its band gap.", "The transition across r²SCAN+rVV10's least direct gap, at the zone-boundary point k = (0.5, 0.5, −0.5), is forbidden or nearly so: its Kane energy 2|p|²/m is under 0.01 eV. The first transition at that point whose mean Kane energy is 1 eV or more lies 1.77 eV higher.", "The polarisations' onsets lie close together: their spread, from where one reaches 1 per μm to where all do, is 0.02 eV.", "Up to 9 eV, the mean ε₂, smoothed by 0.1 eV, has peaks of 0.30 at 3.0 eV, 9.4 at 4.5 eV and 8.8 at 7.2 eV.", "The mean index rises by 0.1243 from 656 to 486 nm, for an Abbe number of 12.6, which doesn't count, since the crystal absorbs at or near those wavelengths.", "Sunlight (AM1.5G) offers 8.6 mA/cm² above the band gap of 2.33 eV, of which a film 500 nm thick on a mirror, with no reflection at its front, absorbs 4.9. With only the radiative loss of a perfect absorber with that gap, a film's efficiency would be 9.2%. That is as uncertain as the absorption near the edge.", "The shift exceeds the gap that it corrects, so the strength of the absorption near the edge is uncertain. Where that absorption is strong, the index is uncertain too, even at long wavelengths. In a magnet one shift for all transitions is crude, and those within an ion's own shell, which colour many such crystals, are missing. With Pa, spin–orbit coupling could lower the edge by anything from almost nothing to about 1.2 eV, and no value from this spectrum is corrected for that. If p, d or f levels of Pa and Te form a band edge, spin–orbit coupling mixes them, which can brighten a weak or forbidden transition, though not one that parity forbids. r²SCAN+rVV10 misplaces the f levels of Pa, so the transitions from or to them are unreliable.", "The remaining notes are on the crystal's structure and ground state.", "The ground state's moments on protactinium are the spins alone, without the orbital moments that spin–orbit coupling brings. The real moments on protactinium, and their order, may be quite different, or they may vanish."]}, "run_times": {"this_property": ["HSE06 single point with band energies, 2 runs (12 atoms, 3×3×3 k-mesh, bands at 6 k-points, spin-polarised): 7.2 to 10 min each on 16 vCPUs (Intel Xeon).", "PBEsol+U single point, 2 runs (12 atoms, 8 k-points, spin-polarised): 22 s to 5.5 min each on 4 vCPUs (Intel Xeon).", "PBEsol+U search for the lowest filling of the orbitals (12 atoms, 8 k-points, spin-polarised, light settings): 8.9 min on 4 vCPUs (Intel Xeon).", "r²SCAN+rVV10 single point with independent-particle optics, 2 runs (12 atoms, 60 k-points, spin-polarised): 2.6 min (1 k-point for the optics, 44 empty bands) and 21 min (92 empty bands, k·p interpolation between the k-points) on 16 vCPUs (Intel Xeon).", "Together these used 12 vCPU-hours."]}}